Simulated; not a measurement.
{"formula": "DyMnO3", "space_group": "P6_3cm", "property": "electric field gradients and quadrupole couplings", "method": {"name": "r²SCAN+U (U = 1.7 eV on Mn)", "program": "our DFT code", "known_error": "In our tests on 74 crystals, none a known magnet or with a U, 83 quadrupole couplings lay typically 10% from the measured ones, but small ones can be far off, and in four salts with nearly degenerate d orbitals Fe's Mössbauer splittings were mostly 1.6 to 3 times too large."}, "notes": ["The gradients are for atoms at rest. Vzz is the tensor's principal value of largest size. A coupling is the size of eQVzz/h, for the isotope's tabulated quadrupole moment Q (Stone, IAEA, INDC(NDS)-0833, 2021). A site's number counts its element's sites in the structure's order.", "Any hyperfine field from the 4f moments of Dy is left out.", "The remaining notes are on the crystal's structure and ground state.", "Dy is calculated as trivalent, with its 4f electrons held in the core, so their moment and levels are left out. Its PAW file is pslibrary's, regenerated with an added f projector that was set by agreement with VASP.", "In our tests on oxides, the gap in r²SCAN with a U missed measured ones by 0.5 eV on average, and was about as often too wide as too narrow.", "r²SCAN+U can choose the wrong magnetic order, or give one to a crystal that really has none."], "caution": "Some of these results are doubtful; see the notes after them.", "structure": {"cell": {"a": 6.133, "c": 11.438}, "sites": [["Dy", "2a", 0, 0, 0], ["Dy", "4b", "1/3", "2/3", 0.0454], ["Mn", "6c", 0.3337, 0, 0.276], ["O", "2a", 0, 0, 0.2995], ["O", "4b", "1/3", "2/3", 0.2559], ["O", "6c", 0.3058, 0, 0.1127], ["O", "6c", 0.3602, 0, 0.439]], "relaxed_in": "r²SCAN+U (U = 1.7 eV on Mn)", "starting_structure": "a calculated one from the Materials Project"}, "values": {"sites": {"Dy1": {"Vzz_1e21_V_per_m2": null}, "Dy2": {"Vzz_1e21_V_per_m2": null}, "Mn": {"Vzz_1e21_V_per_m2": -0.81, "asymmetry": 0.47, "isotope": "55Mn", "quadrupole_coupling_size_MHz": 6.48, "highest_NQR_line_MHz": 1.87}, "O1": {"Vzz_1e21_V_per_m2": -7.54, "asymmetry": 0.02, "isotope": "17O", "quadrupole_coupling_size_MHz": 4.67, "highest_NQR_line_MHz": 1.4}, "O2": {"Vzz_1e21_V_per_m2": -6.99, "asymmetry": 0.03, "isotope": "17O", "quadrupole_coupling_size_MHz": 4.33, "highest_NQR_line_MHz": 1.3}, "O3": {"Vzz_1e21_V_per_m2": 4.56, "asymmetry": 0.15, "isotope": "17O", "quadrupole_coupling_size_MHz": 2.82, "highest_NQR_line_MHz": 0.842}, "O4": {"Vzz_1e21_V_per_m2": 4.58, "asymmetry": 0.07, "isotope": "17O", "quadrupole_coupling_size_MHz": 2.84, "highest_NQR_line_MHz": 0.85}}}, "ground_state": {"method": "r²SCAN+U", "program": "our DFT code", "energy_above_hull_meV_per_atom": 0, "magnetic_order_without_4f_moments": "ferrimagnetic", "kind_of_order_is_decided_in_this_method": false}, "notes_on_the_results": {"notes": ["In 10²¹ V/m², Vzz comes out as −1.0 (asymmetry 0.09) at Dy1 and +11.0 (asymmetry 0.01) at Dy2. That isn't given as a value, since the 4f electrons are frozen as a round shell, which leaves out their own gradient.", "By Löwdin's projections, Mn's d orbitals hold 5.05 electrons, and dxy + dx²−y² − (dxz + dyz)/2 − dz² is +0.22, with z along the axis of Vzz. These counts move charge from anions to cations, so they compare only between sites with like neighbours, and to about 0.03 electron. A positive imbalance makes Vzz more positive, but uneven p orbitals, which aren't counted, often outweigh it.", "The gradients are those of the magnetic state, whose order, uneven filling of the orbitals or slight distortion can give a site a gradient or an asymmetry that the structure's symmetry forbids. Where it makes a site's atoms differ, the largest is given. Vzz runs from −0.81 to +0.69 at Mn. An NQR line leaves out the hyperfine field of that order, which would split it.", "The remaining notes are on the crystal's structure and ground state.", "The magnetic order is undecided, since the lowest states are too close to rank with confidence.", "The gap depends on the order: in r²SCAN+U and on the same k-points, another state, with opposed spins and no net moment, has a gap that is 0.06 eV wider.", "The electrons with a U may settle in several states, and this is the lowest that a search found in this cell."]}, "run_times": {"this_property": ["Our DFT code, r²SCAN+U single point with electric field gradients (30 atoms, 320 k-points, spin-polarised): 2.4 min on 16 vCPUs (AMD EPYC).", "Our DFT code, r²SCAN+U single point (30 atoms, 320 k-points, spin-polarised): 2.7 min on 16 vCPUs (AMD EPYC).", "Together these used 82 vCPU-minutes."]}}